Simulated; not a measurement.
{"formula": "K2Ca6Si4O15", "space_group": "P2/c", "property": "point defect", "of": {"defect": "N on O's site", "site": ["O", "2e", 0, 0.2574, 0.25]}, "method": {"name": "r²SCAN supercell at one k-point, searched from several starting structures in PBEsol, relaxed in VASP, given its energies by single points in our DFT code, corrected for its size, and set against HSE06's band edges", "program": "VASP 6.6.1 for the supercells' structures, with our DFT code for their energies, our DFT code for the band edges and the permittivity, our DFT code for the search for higher spins, and pydefect 0.10.1 for the correction", "known_error": "Twenty-four acceptors' levels were 0.26 eV from measured ones on average, and mostly too deep; formation energies were 0.5 eV off for Schottky and Frenkel pairs, nearly all in halides, and a like calculation of neutral oxygen vacancies was 0.8 eV off. All those tests but the oxygen vacancies' had VASP's energies for the supercells, and not our DFT code's. For those energies the cells weren't relaxed again in our DFT code, which would usually change the energies only slightly. A capture's relaxation and emission peak are more sensitive to that."}, "notes": ["The remaining notes are on the crystal's structure and ground state.", "The gap in r²SCAN is typically 20 to 30% too narrow, by our tests."], "caution": "Some of these results are doubtful; see the notes after them.", "structure": {"cell": {"a": 7.381, "b": 5.544, "c": 17.156, "beta": 90.33}, "sites": [["K", "4g", 0.0265, 0.2474, 0.417], ["Ca", "2e", 0, 0.7034, 0.25], ["Ca", "2f", 0.5, 0.6505, 0.25], ["Ca", "4g", 0.2455, 0.261, 0.5909], ["Ca", "4g", 0.4898, 0.2342, 0.4194], ["Si", "4g", 0.2241, 0.2114, 0.2369], ["Si", "4g", 0.2673, 0.2492, 0.9341], ["O", "2e", 0, 0.2574, 0.25], ["O", "4g", 0.0726, 0.252, 0.8876], ["O", "4g", 0.2464, 0.072, 0.7156], ["O", "4g", 0.2751, 0.0256, 0.9979], ["O", "4g", 0.2732, 0.3903, 0.1646], ["O", "4g", 0.2935, 0.4937, 0.9867], ["O", "4g", 0.3224, 0.3141, 0.3129], ["O", "4g", 0.4473, 0.2075, 0.8806]], "relaxed_in": "r²SCAN", "starting_structure": "a calculated one from the Open Quantum Materials Database"}, "values": {"host_band_gap_eV": 6.66, "stable_charges": null, "transition_levels": [{"charges": "+1/0", "above_valence_band_eV": null, "below_conduction_band_eV": null}, {"charges": "0/-1", "above_valence_band_eV": 2.22, "below_conduction_band_eV": 4.44}], "formation_energy_with_fermi_level_at_valence_band_top_eV": {"+1": null, "0": 1.79, "-1": 4.01}, "formation_energy_with_fermi_level_in_mid_gap_eV": 0.68, "growth_for_these_energies": {"favours_the_defect": "most", "chemical_potentials_from_elements_at_0_K_eV": {"N": -1.03, "O": -4.27}, "in_equilibrium_with": ["N₂ gas at 1000 K and 1 bar", "solid Ca₂SiO₄ from the Materials Project", "solid CaO from the Materials Project", "solid KSiON from our own calculations"]}, "unpaired_electrons": {"+1": null, "0": 1, "-1": 0}, "capture_of_a_carrier": {"charge_before": 0, "captures": "electron", "zero_phonon_line_eV": 4.44, "relaxation_energy_eV": 1.27, "mean_phonon_energy_meV": 77, "huang_rhys_factor": null, "classical_barrier_to_nonradiative_capture_eV": null, "emission_peak_if_radiative_eV": 3.17, "emission_width_at_300_K_eV": 0.77}}, "ground_state": {"method": "r²SCAN", "program": "our DFT code", "energy_above_hull_meV_per_atom": 0, "magnetic_order": "none"}, "notes_on_the_results": {"notes": ["Charges from +1 to −1 were calculated, in a supercell of 108 atoms whose images lie 9.2 Å apart. There, at one mean-value k-point, away from Γ, VASP relaxed eleven defect structures with PBEsol, and then, with r²SCAN, the best at each charge that the defect held. A relaxation stops, often at its first step in the second functional, once it is predicted to gain under 4 meV more in the first or 8 meV in the second, and that gain is counted. One that runs out of steps may have up to 50 meV left. The size correction (after Kumagai and Oba) uses a static permittivity of 8.8 to 10.5 by axis. Of three sites it is on the one that is lowest at a charge of −1, by 1.16 and 1.30 eV in PBEsol. Its other charges were started only there, and on another site its levels may differ. Of the eight sites that O has, only three were calculated.", "Aligned by the mean electrostatic potential, HSE06's valence-band top lies 0.80 eV below r²SCAN's, and its conduction-band bottom 0.21 eV above r²SCAN's, whose gap is 5.65 eV with the supercell's settings. Unless it is said below, a deep level stays put while those edges move, so its depth changes by that edge's shift.", "The formation energies and levels are from single points in our DFT code with r²SCAN, at the same k-point, on the structures that VASP relaxed: the perfect cell's and the defect's at charges of +1, 0 and −1. The elements' energies are our DFT code's too, as the chemical potentials are. The structures, the spins, the orbitals that decide which states count and the relaxation that follows a capture are VASP's. So are r²SCAN's own gap and band edges above, and the energy by which the perfect crystal traps a carrier, which therefore compares only roughly with the energies here.", "At a charge of −1, it has 2 Si at 1.68 Å and 1 Ca at 2.51 Å, where O had 2 Si at 1.69 Å and 1 Ca at 2.47 Å. At a charge of 0, with one unpaired electron and 63% of the atoms' spin on one N, it has 2 Si at 1.74 Å and 1 Ca at 2.49 Å, where O had 2 Si at 1.69 Å and 1 Ca at 2.47 Å. At a charge of +1, with two unpaired electrons and 52% of the atoms' spin on one N, it has 2 Si at 1.76 Å, where O had 2 Si at 1.69 Å and 1 Ca at 2.47 Å (of which 1 Ca is now 2.70 Å away).", "Where a closed shell's last filled and first empty orbitals lay close in energy and were at least partly localised, our DFT code relaxed it in r²SCAN both without spin and as a triplet. For the charge of +1, where they lay 0.04 eV apart, the triplet was then relaxed in VASP too, and there it lies 0.35 eV lower than the closed shell, and so takes its place. No state with opposed spins and no net moment was sought.", "At a charge of 0 the defect can capture an electron from the conduction-band bottom, which frees 4.44 eV. The atoms then move, by 2.7 amu^½ Å in mass-weighted distance, and give 1.27 eV to phonons, so the emission peaks at 3.17 eV. Of that relaxation, 0.34 eV is the correction for the cell's size, mostly for the ions' polarisation beyond it. The motion and its forces are only those within the cell. By the forces that set off that motion, the phonons' mean energy is 77 meV. That makes the band 0.74 eV wide at half its height in the cold, and 0.77 eV at 300 K. The classical barrier to capture and the Huang–Rhys factor are too sensitive to the small forces that were left on the initial structure to be given. Any error in HSE06's gap passes into these energies. Stiff modes rule the phonons' mean energy, so a Huang–Rhys factor made from it would be a lower bound. The electron is taken from its band's edge, though by this method it first traps itself in this crystal, by 0.37 eV, which would lower the zero-phonon line by as much. In our tests in GaN, this method's emission peaks were 0.15 to 0.9 eV too low.", "This method gives each carrier all of its band edge's move from r²SCAN to HSE06, or none of it, though a carrier may really take a part. Carriers that several atoms near the defect share are given none, which may leave the calculated state too low at a charge of +1. So the energy at a charge of +1 turns on that, and isn't settled. That leaves the list of stable charges and the level (+1/0) unsettled.", "N₂ and O₂ are taken as no richer than at 1000 K and 1 bar, and all else is at 0 K. With the Fermi level less than 2.64 eV below the conduction-band bottom its energy is below zero, so it would form until it had pushed the Fermi level back.", "By this method, the last hole at a charge of +1 is bound hardly more deeply, if at all, than one that traps itself in the perfect crystal, which gains 0.96 eV with its self-interaction avoided. So it may belong or pass to the host, and that charge may not be stable. Each charge's spin was chosen at a k-point that splits degenerate levels, and in PBEsol unless another came close there or a triplet was run as above, so a higher one may be the true one. Only the nearest neighbours are listed, so longer bonds may be left out. HSE06 often makes so wide a gap too narrow, by a few tenths of an eV or, in the widest, by over 2 eV, so levels may lie further from one edge or both than is given, and one just inside the true gap may be missed. The edges' error also passes into the formation energies of charged states, and of those with a shallow or localised carrier.", "With two or more holes, this defect may have a lower structure than the search found, since the atoms around it can then bond or move in more ways than were tried. So the values that this is likeliest to change aren't given, and the others are for the structures that were found."]}, "run_times": {"this_property": ["Our DFT code, r²SCAN single point (54 atoms, 12 k-points): 25 s on 4 vCPUs (AMD EPYC).", "Our DFT code, HSE06 single point with band energies (54 atoms, 8 k-points, bands at 3 k-points): 7.2 min on 16 vCPUs (AMD EPYC).", "Our DFT code, r²SCAN single point with band energies (54 atoms, 24 k-points, bands at 4 k-points): 17 s on 16 vCPUs (AMD EPYC).", "Our DFT code, r²SCAN DFPT Γ-point phonons, permittivity and Born charges with their ground state (54 atoms, 12 k-points, further k-points of its own for the field's response): 3.1 min on 16 vCPUs (AMD EPYC).", "pydefect, finite-size charge corrections, 14 runs: 2 to 4 s each on 4 vCPUs, summing to 40 s.", "Our DFT code, r²SCAN relaxation of a supercell's atoms, to compare its spins, 2 runs (108 atoms, 1 k-point): 6.5 min (3 steps) and 23 min (spin-polarised, 6 steps) on 4 vCPUs (Intel Xeon).", "Our DFT code, r²SCAN single point, 4 runs (108 atoms, 1 k-point): from 90 s (spin-polarised, charged cell) to 4.2 min (spin-polarised) on 4 vCPUs (Intel Xeon), summing to 10 min.", "Its runs, timed or not, include those on the perfect crystal, and any on an element, but not those behind its hull of competing phases."]}}